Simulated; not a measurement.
{"formula": "TiMnCo2Ir2In2", "space_group": "P-4m2", "property": "electric field gradients and quadrupole couplings", "method": {"name": "r²SCAN", "program": "dft", "known_error": "These runs use the DFT code's usual PAW data, as the ground state did."}, "notes": ["The gradients are for atoms at rest. Vzz is the tensor's principal value of largest size. A coupling is the size of eQVzz/h, for the isotope's tabulated quadrupole moment Q (Stone, IAEA, INDC(NDS)-0833, 2021). A site's number counts its element's sites in the structure's order.", "Spin–orbit coupling is left out, which can move the gradients at and beside Ir and In. In our tests it moved some heavy elements' by next to nothing, and Bi's in Bi₂Se₃ by over half.", "The gradients are those of the magnetic state, whose order, uneven filling of the orbitals or slight distortion can give a site a gradient or an asymmetry that the structure's symmetry forbids. Where it makes a site's atoms differ, the largest is given. An NQR line leaves out the hyperfine field of that order, which would split it.", "The remaining notes are on the crystal's structure and ground state.", "r²SCAN puts the magnetic metals Cr, Fe and Co too low in energy beside many of their compounds, so one that has been made can seem unstable, most of all where that element is among its competing phases.", "r²SCAN can give a metal moments that are too large, or that the real one lacks, and can choose the wrong order."], "caution": "Some of these results are doubtful; see the notes after them.", "values": {"sites": {"Ti": {"Vzz_1e21_V_per_m2": 0.3, "asymmetry": 0.0, "isotope": "49Ti", "quadrupole_coupling_size_MHz": 1.78, "highest_NQR_line_MHz": 0.381}, "Mn": {"Vzz_1e21_V_per_m2": -0.23, "asymmetry": 0.0, "isotope": "55Mn", "quadrupole_coupling_size_MHz": 1.86, "highest_NQR_line_MHz": 0.557}, "Co": {"Vzz_1e21_V_per_m2": -1.53, "asymmetry": 0.0, "isotope": "59Co", "quadrupole_coupling_size_MHz": 15.6, "highest_NQR_line_MHz": 3.34}, "Ir": {"Vzz_1e21_V_per_m2": -5.39, "asymmetry": 0.89, "Vzz_axis": "at right angles to c", "isotope": "191Ir", "quadrupole_coupling_size_MHz": 106, "highest_NQR_line_MHz": 59.8}, "In1": {"Vzz_1e21_V_per_m2": 2.02, "asymmetry": 0.0, "isotope": "115In", "quadrupole_coupling_size_MHz": 37.6, "highest_NQR_line_MHz": 6.27}, "In2": {"Vzz_1e21_V_per_m2": -1.19, "asymmetry": 0.0, "isotope": "115In", "quadrupole_coupling_size_MHz": 22.3, "highest_NQR_line_MHz": 3.71}}}, "structure": {"cell": {"a": 4.348, "c": 6.287}, "sites": [["Ti", "1a", 0, 0, 0], ["Mn", "1c", 0.5, 0.5, 0.5], ["Co", "2g", 0, 0.5, 0.2521], ["Ir", "2g", 0, 0.5, 0.7523], ["In", "1b", 0.5, 0.5, 0], ["In", "1d", 0, 0, 0.5]], "relaxed_in": "r²SCAN", "starting_structure": "a calculated one from the Open Quantum Materials Database"}, "ground_state": {"method": "r²SCAN", "program": "dft", "energy_above_hull_meV_per_atom": 76, "magnetic_order": "ferromagnetic"}, "notes_on_the_results": {"notes": ["By Löwdin's projections in the DFT code, Ir's d orbitals hold 8.20 electrons, and dxy + dx²−y² − (dxz + dyz)/2 − dz² is −0.04, with z along the axis of Vzz. These counts move charge from anions to cations, so they compare only between sites with like neighbours, and to about 0.03 electron. A positive imbalance makes Vzz more positive, but uneven p orbitals, which aren't counted, often outweigh it.", "The gradient at Ir is less sure than the known error says.", "At Ti, Mn, Co, In1 and In2, a coarser mesh of k-points may change the gradient by up to a quarter, or by 0.04 × 10²¹ V/m² where it is small.", "Where the asymmetry is near 1, Vzz's sign and axis say little."]}, "run_times": {"this_property": ["r²SCAN single point with electric field gradients (8 atoms, 3,388 k-points, spin-polarised): 2.6 min on 16 vCPUs (Intel Xeon).", "r²SCAN single point with electric field gradients on a coarser k-mesh as a check (8 atoms, 1,620 k-points, spin-polarised): 6.2 min on 4 vCPUs (Intel Xeon).", "r²SCAN single point (8 atoms, 768 k-points, spin-polarised): 1.9 min on 4 vCPUs (AMD EPYC).", "Together these used 74 vCPU-minutes."]}}